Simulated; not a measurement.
{"formula": "Sc2CoRh", "space_group": "Fm-3m", "property": "Bader charges", "method": {"name": "r²SCAN, with Bader's analysis of the density", "program": "our DFT code", "known_error": "In our tests on over 100 crystals, our DFT code's and VASP's mean charges of an element differed by 0.01 e in the median, and by about 0.3 e at most, in perchlorates, where our DFT code's match a calculation with all the electrons."}, "notes": ["A Bader charge is not an oxidation state: in a salt it's usually smaller, and in an alloy it also counts how the atoms share the space.", "Our own script averages the atoms' charges, and gives any maximum of the density on a bond between two like atoms of a non-metal or metalloid to those atoms.", "Electrons between the atoms, as in an electride, count as an atom's unless the density has a maximum there.", "The remaining notes are on the crystal's structure and ground state.", "r²SCAN puts the magnetic metals Cr, Fe and Co too low in energy beside many of their compounds, so one that has been made can seem unstable, most of all where that element is among its competing phases.", "r²SCAN can give a metal moments that are too large, or that the real one lacks, and can choose the wrong order."], "caution": "The crystal's structure or ground state is in some doubt; see the notes after the results.", "structure": {"cell": {"a": 6.366}, "sites": [["Sc", "8c", 0.25, 0.25, 0.25], ["Co", "4a", 0, 0, 0], ["Rh", "4b", 0.5, 0.5, 0.5]], "relaxed_in": "r²SCAN", "starting_structure": "a calculated one from the Alexandria database"}, "values": {"mean_charges_e": {"Sc": 1.5, "Co": -1.06, "Rh": -1.95}, "mean_basin_volumes_Å3": {"Sc": 10.4, "Co": 18.8, "Rh": 24.9}}, "ground_state": {"method": "r²SCAN", "program": "our DFT code", "energy_above_hull_meV_per_atom": 10, "magnetic_order": "antiferromagnetic"}, "notes_on_the_results": {"notes": ["The remaining notes are on the crystal's structure and ground state.", "The crystal lies 10 meV per atom above another structure of this formula, one from Alexandria in space group P4/mmm.", "In its magnetic order, a distortion strains the crystal by up to 0.4%, which is averaged out in the structure that is given."]}, "run_times": {"this_property": ["Our DFT code, r²SCAN single point with Bader charges (8 atoms, 640 k-points, spin-polarised): 96 s on 4 vCPUs (AMD EPYC)."]}}